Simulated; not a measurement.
{"series": "Capture at the levels of Zn_Al–v_Al in α-Al₂O₃", "what_changes": "the charge", "about": "These values are gathered from the members' own records, and the series may have further members that aren't given here. A pair of members is compared in the methods that have both. The methods disagree on it if two put it in opposite orders, each by more than any stated margin, and it's otherwise too close to tell if one is within that margin. Signs are counted likewise. A percentage is null where the mean size is within the margin. Agreement between methods doesn't show that they're right.", "quantities": [{"quantity": "the level above the valence band, in eV", "methods_and_checks": ["DFT, in supercells of 120 to 224 sites, with the screened hybrid HSE06, r²SCAN with 1/ε∞ of exact exchange (DD-r²SCAN), the middle-range hybrid HISS and plain r²SCAN. Each has its own band edges and its own curves, along the line between the two charges' minima. A small v is a vacancy. HSE06's levels passed their lab check, missing 55 measured ones, mostly in Si, Ge and GaN, by 0.13 eV on average (10% of the gap), while HISS's and r²SCAN's failed it. HSE06's differences within a host missed by 0.14 eV, nearly their own mean size, its only three in oxides were about 0.4 eV too shallow, and no gate oxide or silicon nitride was checked."], "members": [{"member": "(+2/+1)", "note": "Its own record has further notes. It's outside the gap in r²SCAN. The search for starts, in HSE06 or r²SCAN, met a state well under its own lowest Zn_Al–v_Al(+2), at this charge or another, in which the host had rearranged further or another defect had formed. That state wasn't taken as a start. The search for starts, in HSE06 or r²SCAN, met a state well under its own lowest Zn_Al–v_Al(+1), at this charge or another, in which the host had rearranged further or another defect had formed. That state wasn't taken as a start."}, {"member": "(+1/0)", "note": "Its own record has further notes. The search for starts, in HSE06 or r²SCAN, met a state well under its own lowest Zn_Al–v_Al(+1), at this charge or another, in which the host had rearranged further or another defect had formed. That state wasn't taken as a start. The search for starts, in HSE06 or r²SCAN, met a state well under its own lowest Zn_Al–v_Al(0), at this charge or another, in which the host had rearranged further or another defect had formed. That state wasn't taken as a start."}, {"member": "(0/-1)", "note": "Its own record has further notes. The search for starts, in HSE06 or r²SCAN, met a state well under its own lowest Zn_Al–v_Al(0), at this charge or another, in which the host had rearranged further or another defect had formed. That state wasn't taken as a start.", "HSE06": 1.44, "DD-r²SCAN": 2.52, "HISS": 1.98, "r²SCAN": 0.77}, {"member": "(-1/-2)", "note": "Its own record has further notes.", "HSE06": 1.81, "DD-r²SCAN": 2.88, "HISS": 2.34, "r²SCAN": 1.17}]}, {"quantity": "the mean of the two charges' relaxation energies, in eV", "methods_and_checks": ["DFT, in supercells of 120 to 224 sites, with the screened hybrid HSE06, r²SCAN with 1/ε∞ of exact exchange (DD-r²SCAN), the middle-range hybrid HISS and plain r²SCAN. Each has its own band edges and its own curves, along the line between the two charges' minima. A small v is a vacancy. These missed their lab check: 20 in HSE06, mostly in GaN, were too large by 0.17 eV on average (53% of their mean), as an offset and not a factor, though changes within a host were good to 28%."], "members": [{"member": "(+2/+1)", "note": "Its own record has further notes."}, {"member": "(+1/0)", "note": "Its own record has further notes."}, {"member": "(0/-1)", "note": "Its own record has further notes.", "HSE06": 1.16, "DD-r²SCAN": 1.64, "HISS": 1.64, "r²SCAN": 0.66}, {"member": "(-1/-2)", "note": "Its own record has further notes.", "HSE06": 1.14, "DD-r²SCAN": 1.58, "HISS": 1.58, "r²SCAN": 0.66}]}, {"quantity": "the classical barrier to capturing a hole, in eV, where the level is in the gap and the curves give one under 2.5", "methods_and_checks": ["DFT, in supercells of 120 to 224 sites, with the screened hybrid HSE06, r²SCAN with 1/ε∞ of exact exchange (DD-r²SCAN), the middle-range hybrid HISS and plain r²SCAN. Each has its own band edges and its own curves, along the line between the two charges' minima. A small v is a vacancy. These missed their lab check: half of 16 in HSE06 were 0.12 to 2.3 eV where the measured activation energy is under 0.09, so a high one doesn't show that the real capture is slow."], "members": [{"member": "(+2/+1)", "note": "Its own record has further notes. HSE06's and HISS's rest on an extended curve.", "DD-r²SCAN": 0.0}, {"member": "(+1/0)", "note": "Its own record has further notes. HSE06's and DD-r²SCAN's rest on an extended curve.", "HISS": 0.0}, {"member": "(0/-1)", "note": "Its own record has further notes. HSE06's, DD-r²SCAN's, HISS's and r²SCAN's rest on an extended curve.", "HSE06": 0.01}, {"member": "(-1/-2)", "note": "Its own record has further notes. HSE06's is 0.1 to 0.2, by where the extension begins. DD-r²SCAN's and HISS's rest on an extended curve. In HSE06 the range of the hole's barrier includes an extension from a point at which two orbitals seem to mix, which tends to be too high. In r²SCAN the carrier moves to other atoms on the way to the valence band, and the curves follow it."}]}]}